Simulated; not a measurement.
{"series": "Fluorite oxides with 3 Pb on cation sites and 3 anion vacancies, in a cell of 32 formula units, stress-free", "what_changes": "the host", "about": "These values are gathered from the members' own records, and the series may have further members that aren't given here. A pair of members is compared in the methods that have both. The methods disagree on it if two put it in opposite orders, each by more than any stated margin, and it's otherwise too close to tell if one is within that margin. Signs are counted likewise. A percentage is null where the mean size is within the margin. Agreement between methods doesn't show that they're right.", "quantities": [{"quantity": "the monoclinic (P2₁/c) phase's energy over the polar phase's, in meV per formula unit", "methods_and_checks": ["DFT, from structures that the learned potential PET-MAD proposed. Each semilocal functional has its own relaxations, and any other method is a single point on those of r²SCAN+rVV10. The nearest checks against measurements follow, for r²SCAN+rVV10. The tetragonal phase's energy over the monoclinic's at 0 K, against the heats of that change in hot HfO2 and ZrO2: 28% too high on 2 values (mark 30%); the change is 98% off. This missed our marks. Whether the dopants with which one lab found a high remanent polarisation (Y, La, Sr, Ba, Nd, Sm and Er) favour polar over monoclinic HfO2, at 6.25%, more than those with a low one (Al, Ga, In, Mg, Co and Ni): 42 of 42 pairs go the right way. This met our marks. The order within either group wasn't tested. Which way HfO2's phases move with more Y, Sr, Ba, Mg or Ce, against experiment: 5 of 6 go the right way. This met our marks. The wrong one is Mg's."], "members": [{"member": "Hf0.5Zr0.5O2", "r²SCAN": -13.6, "PBEsol": -14.8, "LDA": -2.2, "HSE06": -26.4}, {"member": "HfO2", "r²SCAN": -16.6, "PBEsol": -19.1, "LDA": -11.7, "HSE06": -21.0}, {"member": "ZrO2", "r²SCAN": -9.3, "PBEsol": -13.8, "LDA": -5.4, "HSE06": -14.9}]}, {"quantity": "the tetragonal (P4₂/nmc) phase's energy over the polar phase's, in meV per formula unit", "methods_and_checks": ["DFT, from structures that the learned potential PET-MAD proposed. Each semilocal functional has its own relaxations, and any other method is a single point on those of r²SCAN+rVV10. The nearest checks against measurements follow, for r²SCAN+rVV10. The tetragonal phase's energy over the monoclinic's at 0 K, against the heats of that change in hot HfO2 and ZrO2: 28% too high on 2 values (mark 30%); the change is 98% off. This missed our marks. Whether the dopants with which one lab found a high remanent polarisation (Y, La, Sr, Ba, Nd, Sm and Er) favour polar over monoclinic HfO2, at 6.25%, more than those with a low one (Al, Ga, In, Mg, Co and Ni): 42 of 42 pairs go the right way. This met our marks. The order within either group wasn't tested. Which way HfO2's phases move with more Y, Sr, Ba, Mg or Ce, against experiment: 5 of 6 go the right way. This met our marks. The wrong one is Mg's."], "members": [{"member": "Hf0.5Zr0.5O2", "note": "Its own record lists a doubt. The cell that is listed as tetragonal is so only on average. It has distorted with the cell's own period, and only 39% of the Hf and Zr that could have eight bonds keep them. An undistorted tetragonal phase would lie higher.", "PBEsol": -20.4, "LDA": -26.2, "HSE06": -20.7}, {"member": "HfO2", "note": "Its own record lists a doubt. The cell that is listed as tetragonal is so only on average. It has distorted with the cell's own period, and only 33% of the Hf and Zr that could have eight bonds keep them. An undistorted tetragonal phase would lie higher.", "r²SCAN": -8.1, "PBEsol": -15.5, "LDA": -23.0, "HSE06": -15.7}, {"member": "ZrO2", "note": "Its own record lists a doubt. The cell that is listed as tetragonal is so only on average. It has distorted with the cell's own period, and only 39% of the Hf and Zr that could have eight bonds keep them. An undistorted tetragonal phase would lie higher.", "r²SCAN": -21.7, "PBEsol": -29.2, "LDA": -42.8, "HSE06": -25.2}]}, {"quantity": "the polar phase's gap, in eV", "methods_and_checks": ["DFT, from structures that the learned potential PET-MAD proposed. Each semilocal functional has its own relaxations, and any other method is a single point on those of r²SCAN+rVV10. The gap counts a defect's level. The nearest checks against measurements follow. The HSE06 gap, against a film of Hf0.5Zr0.5O2: 6% too high on 1 value (mark 10%). This met our marks."], "members": [{"member": "Hf0.5Zr0.5O2", "r²SCAN+rVV10": 3.27, "r²SCAN": 3.32, "PBEsol": 2.82, "LDA": 2.78, "HSE06": 4.03}, {"member": "HfO2", "r²SCAN+rVV10": 3.31, "r²SCAN": 3.37, "PBEsol": 2.85, "LDA": 2.81, "HSE06": 4.07}, {"member": "ZrO2", "r²SCAN+rVV10": 3.19, "r²SCAN": 3.24, "PBEsol": 2.76, "LDA": 2.71, "HSE06": 3.95}], "agreement": {"margin": 0.03, "all methods": {"on_each_member's_sign": {"agree": 3, "disagree": 0}, "on_each_pair's_order": {"agree": 2, "disagree": 0, "too_close_to_tell": 1}}, "r²SCAN against r²SCAN+rVV10": {"on_each_member's_sign": {"agree": 3, "disagree": 0}, "on_each_pair's_order": {"agree": 3, "disagree": 0}, "mean_difference": 0.0533, "mean_absolute_difference_as_percent_of_the_mean_size": 1.6, "mean_absolute_difference_in_changes_between_members_as_percent_of_their_mean_size": 8.3}, "PBEsol against r²SCAN+rVV10": {"on_each_member's_sign": {"agree": 3, "disagree": 0}, "on_each_pair's_order": {"agree": 2, "disagree": 0, "too_close_to_tell": 1}, "mean_difference": -0.447, "mean_absolute_difference_as_percent_of_the_mean_size": 13.7, "mean_absolute_difference_in_changes_between_members_as_percent_of_their_mean_size": 25.0}, "LDA against r²SCAN+rVV10": {"on_each_member's_sign": {"agree": 3, "disagree": 0}, "on_each_pair's_order": {"agree": 2, "disagree": 0, "too_close_to_tell": 1}, "mean_difference": -0.49, "mean_absolute_difference_as_percent_of_the_mean_size": 15.0, "mean_absolute_difference_in_changes_between_members_as_percent_of_their_mean_size": 16.7}, "HSE06 against r²SCAN+rVV10": {"on_each_member's_sign": {"agree": 3, "disagree": 0}, "on_each_pair's_order": {"agree": 3, "disagree": 0}, "mean_difference": 0.76, "mean_absolute_difference_as_percent_of_the_mean_size": 23.3, "mean_absolute_difference_in_changes_between_members_as_percent_of_their_mean_size": 0.0}}}, {"quantity": "the barrier to uniform reversal across the cation planes, in meV per formula unit", "methods_and_checks": ["DFT, from structures that the learned potential PET-MAD proposed. Each semilocal functional has its own relaxations, and any other method is a single point on those of r²SCAN+rVV10. A barrier is its top over the starting state, so it leaves out the larger climb from any lower structure on the way. Barriers have no measured values. The nearest checks against measurements follow, for r²SCAN+rVV10. The steepest slope of a uniform reversal's energy against its polarisation, on the route where it's least, against the coercive fields along c of (111) HfO2 films with Ce, Y or Zr: 7.7 times as large on 5 values (mark 50%). This missed our marks. Films switch by nuclei and moving walls."], "members": [{"member": "Hf0.5Zr0.5O2", "r²SCAN+rVV10": 116.5, "r²SCAN": 127.8, "PBEsol": 116.2, "LDA": 113.4, "HSE06": 141.5}, {"member": "HfO2", "r²SCAN+rVV10": 128.4, "r²SCAN": 140.1, "PBEsol": 127.2, "LDA": 122.8, "HSE06": 152.9}, {"member": "ZrO2", "r²SCAN+rVV10": 105.6, "r²SCAN": 114.9, "PBEsol": 107.8, "LDA": 104.4, "HSE06": 133.0}], "agreement": {"margin": 2.0, "all methods": {"on_each_member's_sign": {"agree": 3, "disagree": 0}, "on_each_pair's_order": {"agree": 3, "disagree": 0}}, "r²SCAN against r²SCAN+rVV10": {"on_each_member's_sign": {"agree": 3, "disagree": 0}, "on_each_pair's_order": {"agree": 3, "disagree": 0}, "mean_difference": 10.8, "mean_absolute_difference_as_percent_of_the_mean_size": 9.2, "mean_absolute_difference_in_changes_between_members_as_percent_of_their_mean_size": 10.5}, "PBEsol against r²SCAN+rVV10": {"on_each_member's_sign": {"agree": 3, "disagree": 0}, "on_each_pair's_order": {"agree": 3, "disagree": 0}, "mean_difference": 0.233, "mean_absolute_difference_as_percent_of_the_mean_size": 1.1, "mean_absolute_difference_in_changes_between_members_as_percent_of_their_mean_size": 14.9}, "LDA against r²SCAN+rVV10": {"on_each_member's_sign": {"agree": 3, "disagree": 0}, "on_each_pair's_order": {"agree": 3, "disagree": 0}, "mean_difference": -3.3, "mean_absolute_difference_as_percent_of_the_mean_size": 2.8, "mean_absolute_difference_in_changes_between_members_as_percent_of_their_mean_size": 19.3}, "HSE06 against r²SCAN+rVV10": {"on_each_member's_sign": {"agree": 3, "disagree": 0}, "on_each_pair's_order": {"agree": 3, "disagree": 0}, "mean_difference": 25.6, "mean_absolute_difference_as_percent_of_the_mean_size": 21.9, "mean_absolute_difference_in_changes_between_members_as_percent_of_their_mean_size": 12.7}}}, {"quantity": "the barrier on the lowest free path found, in meV per formula unit", "methods_and_checks": ["DFT, from structures that the learned potential PET-MAD proposed. Each semilocal functional has its own relaxations, and any other method is a single point on those of r²SCAN+rVV10. A barrier is its top over the starting state, so it leaves out the larger climb from any lower structure on the way. On a free path the rows of atoms needn't reverse in step, so its barrier depends on the cell's size. The main method is r²SCAN+rVV10. The other methods have only the saddle that is highest in the main one. Barriers have no measured values. The nearest checks against measurements follow, for r²SCAN+rVV10. The steepest slope of a uniform reversal's energy against its polarisation, on the route where it's least, against the coercive fields along c of (111) HfO2 films with Ce, Y or Zr: 7.7 times as large on 5 values (mark 50%). This missed our marks. Films switch by nuclei and moving walls."], "members": [{"member": "Hf0.5Zr0.5O2", "note": "Not every route had a reversed state to search towards.", "r²SCAN+rVV10": 41.3, "r²SCAN": 46.2, "PBEsol": 41.0, "LDA": 38.8, "HSE06": 52.2}, {"member": "HfO2", "note": "Not every route had a reversed state to search towards.", "r²SCAN+rVV10": 51.4, "r²SCAN": 56.3, "PBEsol": 50.4, "LDA": 48.2, "HSE06": 62.2}, {"member": "ZrO2", "note": "Not every route had a reversed state to search towards.", "r²SCAN+rVV10": 40.6, "r²SCAN": 45.5, "PBEsol": 40.5, "LDA": 38.4}]}, {"quantity": "the polarisation that reverses across the cation planes, in μC/cm²", "methods_and_checks": ["DFT, from structures that the learned potential PET-MAD proposed. Each semilocal functional has its own relaxations, and any other method is a single point on those of r²SCAN+rVV10. The nearest checks against measurements follow, for r²SCAN+rVV10. The polarisation by the tetragonal route, against spontaneous ones inferred from Y-doped HfO2 films: 12% off on 3 values (mark 20%). This met our marks. That polarisation, against √3 times the remanent one of (111) HfO2 films with Ce, Y or Zr: 2.1 times as large on 5 values (mark 20%); the changes are 46% off; 2 of 2 go the right way. This missed our marks. A remanent value counts only the part of a film that is polar and switches."], "members": [{"member": "Hf0.5Zr0.5O2", "r²SCAN+rVV10": 61.8, "r²SCAN": 63.8, "PBEsol": 62.1, "LDA": 61.4}, {"member": "HfO2", "r²SCAN+rVV10": 62.8, "r²SCAN": 64.9, "PBEsol": 62.9, "LDA": 61.9}, {"member": "ZrO2", "r²SCAN+rVV10": 61.4, "r²SCAN": 63.6, "PBEsol": 61.8, "LDA": 61.2}], "agreement": {"all methods": {"on_each_member's_sign": {"agree": 3, "disagree": 0}, "on_each_pair's_order": {"agree": 2, "disagree": 0, "too_close_to_tell": 1}}, "r²SCAN against r²SCAN+rVV10": {"on_each_member's_sign": {"agree": 3, "disagree": 0}, "on_each_pair's_order": {"agree": 2, "disagree": 0, "too_close_to_tell": 1}, "mean_difference": 2.1, "mean_absolute_difference_as_percent_of_the_mean_size": 3.4, "mean_absolute_difference_in_changes_between_members_as_percent_of_their_mean_size": 14.3}, "PBEsol against r²SCAN+rVV10": {"on_each_member's_sign": {"agree": 3, "disagree": 0}, "on_each_pair's_order": {"agree": 2, "disagree": 0, "too_close_to_tell": 1}, "mean_difference": 0.267, "mean_absolute_difference_as_percent_of_the_mean_size": 0.4, "mean_absolute_difference_in_changes_between_members_as_percent_of_their_mean_size": 21.4}, "LDA against r²SCAN+rVV10": {"on_each_member's_sign": {"agree": 3, "disagree": 0}, "on_each_pair's_order": {"agree": 2, "disagree": 0, "too_close_to_tell": 1}, "mean_difference": -0.5, "mean_absolute_difference_as_percent_of_the_mean_size": 0.8, "mean_absolute_difference_in_changes_between_members_as_percent_of_their_mean_size": 50.0}}}]}